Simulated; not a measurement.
{"formula": "FeCo4Al5", "space_group": "P4/mmm", "property": "magnetic ground state among collinear orders", "method": {"name": "r²SCAN", "program": "dft", "known_error": "On metals of V to Ni other than oxides and halides in our tests, it told rightly whether a magnet has a net moment or is an antiferromagnet in 82 of 96, made strong magnets' net moments 14% too large on average, and gave moments to 13 of 22 that have no magnetic order. Its competing phases and elements may have used one too. Put on one zero, their energies agreed within 0.13 meV per atom in nine of ten, but about one magnetic run in fifty ended in another state."}, "notes": ["The moments are spins alone, and a site's is that within a sphere whose radius is about 0.4 of its atom's shortest bond.", "A label such as Co1 counts that element's sites, in the structure's order.", "r²SCAN puts the magnetic metals Cr, Fe and Co too low in energy beside many of their compounds, so one that has been made can seem unstable, most of all where that element is among its competing phases.", "r²SCAN can give a metal moments that are too large, or that the real one lacks, and can choose the wrong order."], "caution": "Some of these results are doubtful; see the notes after them.", "structure": {"cell": {"a": 2.799, "c": 14.821}, "sites": [["Fe", "1a", 0, 0, 0], ["Co", "2g", 0, 0, 0.2074], ["Co", "2g", 0, 0, 0.4026], ["Al", "1d", 0.5, 0.5, 0.5], ["Al", "2h", 0.5, 0.5, 0.1091], ["Al", "2h", 0.5, 0.5, 0.3045]], "relaxed_in": "r²SCAN", "starting_structure": "a calculated one from the Open Quantum Materials Database"}, "values": {"magnetic_order": "antiferromagnetic", "kind_of_order_is_decided_in_this_method": true, "net_moment_μB_per_formula_unit": 0.0, "site_moments_μB": {"Fe": [2.08, -2.08], "Co1": [0.65, -0.65], "Co2": [0.61, -0.61]}, "list_of_orders": [{"order": "the ground state's order (spins opposed in all of the Fe–Fe pairs at 2.80 Å and none at 14.82 Å)", "energy_meV_per_magnetic_atom": -22}, {"order": "spins opposed in all of the Fe–Fe pairs at 2.80 Å and all at 14.82 Å", "energy_meV_per_magnetic_atom": -5.8}, {"order": "spins opposed in none of the Fe–Fe pairs at 2.80 Å and all at 14.82 Å", "energy_meV_per_magnetic_atom": -1.3}, {"order": "parallel spins", "energy_meV_per_magnetic_atom": 0}]}, "ground_state": {"method": "r²SCAN", "program": "dft", "energy_above_hull_meV_per_atom": 7}, "notes_on_the_results": {"notes": ["By their coarse meshes of k-points, the list's energies can be several meV off.", "Spins are opposed in all of the Co1–Co1 pairs at 2.80 Å and in all of the Co2–Co2 pairs at 2.80 Å. The spins form alternating (110) layers, 2.0 Å apart.", "This is the lowest state found from 19 collinear starts. The list's distances and energies, per Fe or Co atom, are from rougher runs with fewer k-points, on one structure close to the final one. With the two compared states relaxed and with the full k-points, this state lies 18.7 meV per Fe or Co atom below parallel spins. The list leaves out further states, from +2.3 up."]}}